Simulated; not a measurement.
{"property": "hyperfine couplings of a paramagnetic defect, as ESR and ENDOR would see them", "host": "monoclinic ZrO₂", "formula": "ZrO2", "defect": "Al on a site of Zr next to Sc on a site of Zr", "symbol": "Al_Zr–Sc_Zr", "charge": -1, "spin_S": "1/2", "method": "Every coupling is calculated by DFT, and not measured, in the plane-wave PAW program VASP 6.6.1 (a patched build), with the tensors as in Szász, Hornos, Marsman and Gali (Phys. Rev. B 88, 075202). Each is under its method's name: the screened hybrid HSE06; DD-PBE0, an unscreened hybrid with a share of 1/ε∞ = 0.206 of exact exchange (with ε∞ from r²SCAN in our DFT code); the meta-GGA r²SCAN; or the GGA PBEsol. With less exact exchange a trapped carrier tends to spread further. The cell has 144 sites, on r²SCAN's lattice from our DFT code, with the Γ point alone, a cutoff of 400 eV and the PAW files Al_GW, O, Sc_sv and Zr_sv_GW. The starting structure and the spin came from an earlier search over sites, shapes and spins, in r²SCAN and HSE06 in our DFT code. HSE06 relaxed it at that spin, aiming at forces under 0.05 eV/Å. Each method was then made self-consistent at that one structure and spin, from HSE06's orbitals. The contact term includes VASP's perturbative term for the core's polarisation at O and Sc, which VASP finds with a GGA's potential in every method. It leaves out the frozen core's polarisation at Al and Zr. The calculation is scalar-relativistic, with no spin–orbit coupling, and so has no g shift and no orbital term. It has no vibrations either. Nuclear spins, moments and abundances are from EasySpin's table, after Stone (IAEA INDC(NDS)-0658 and 0650).", "lab_check": "For nuclei other than transition-metal guests' own, the method passed its check against 73 measured couplings of 45 centres: HSE06's median error in a coupling's size was 7%, with 65 within 30%. DD-PBE0's was 7%, r²SCAN's 10% and PBEsol's 19%. HSE06's median error in 16 measured quadrupole couplings' sizes was 8%, and 58 of 71 centres had the point group of their source's model. Signs weren't checked, and many of the measured values were read from abstracts or from others' tables. Another 8 measured centres have no finished calculation.", "known_error": "In tests in HSE06 on a few centres, the largest coupling of the atom with the most spin changed by up to 7% in a cell twice as large (5 centres, in SiC, AlN, Si₃N₄ and HfO₂), by up to 3% with a higher cutoff and finer grids (9 centres), and by under 1% when relaxed further (10). In the first two of those tests, weaker couplings changed by up to 11% and 6%. All of those were at the Γ point. For five more centres in smaller cells of InGaZnO₄, In₂O₃ and ZnO, three of them at a mean-value point, the higher cutoff and finer grids changed none by over 4%. In narrower gaps the spin reaches further, and the errors are larger: for Se⁺ in Si, in PBEsol, 512 sites on a mesh changed the nearest Si's coupling by about 20%, and a weaker one by over a factor of two. Each PAW file was tested on a few small radicals or free ions, against all-electron X2C in PySCF in the same functional, with the coupling's operator by our own code. Each isotope below has VASP's error in a for the worst test with s-like spin, and for the worst with pure p or d spin, whose a comes from polarisation alone, where there was such a test. Those errors are percentages of the all-electron HSE06 value, and a positive one lies on the side away from zero. With p or d spin, much of r²SCAN's and PBEsol's difference from HSE06 in a is this error in the core's treatment, so b and the atoms' spins compare the functionals more fairly. The field gradients weren't tested in that way. Quadrupole couplings of B, Zn, Ga, Ge and In may be somewhat off. Searching 61 defects again, with three times the random moves, found a lower state at 7 of their 183 stable charges (4%).", "definitions": "Couplings are for H = S·A·I, with the state's whole spin S, and include the sign of the isotope's magnetic moment. The isotropic part a is the contact term. The axial part b is half of the dipolar principal value of largest size, so an axial tensor has a + 2b along its axis and a − b across it. At g = 2, 28.0 MHz splits a line by 1 mT. Vzz is the electric field gradient's principal value of largest size, and η is |Vxx − Vyy|/|Vzz|. In the methods other than HSE06, b and Vzz are from the principal values whose axes lie nearest to HSE06's. An atom's spin is the net spin, in electrons, of all the space that is nearer to it than to any other atom, so a vacancy's is shared among its neighbours. The parts by angular momentum are those within its PAW sphere, which misses much of a diffuse orbital and can take in some of a neighbour's. Places are in Å from the defect's middle. They and the axes are in the Cartesian frame of the primitive cell below. A small v is a vacancy.", "notes": ["In the search this charge was never the lowest, at any Fermi level in the gap, so it would be seen only out of equilibrium, as after light or irradiation.", "The quadrupole coupling of Al may be somewhat too small, through its PAW file.", "A small a of Zr is rough, and wasn't used in finding the point group. The couplings were calculated with VASP's fine grid doubled. "], "structure_in_HSE06": {"in_words": "One Al lies 0.39 Å from a 7-fold site of Zr, with 6 O at 1.86 to 2.05 Å. One Sc lies on a 7-fold site of Zr, with 7 O at 2.06 to 2.37 Å. Those two atoms are 4.15 Å apart.", "atoms_as_element_x_y_z_spin": ["Al 1.46 1.43 -0.36 -0.01", "Sc -1.46 -1.43 0.36 -0.01", "O -0.17 2.32 -0.40 0.03", "O 0.74 0.59 -1.95 0.01", "O 2.53 2.74 -1.32 0.00", "O 2.18 2.47 1.21 0.00", "O 2.94 0.18 -0.92 0.01", "O 0.45 -0.06 0.61 0.91", "O -0.20 -2.86 -0.41 0.01", "O -0.61 -2.07 2.20 0.00", "O -3.00 -2.54 1.35 0.00", "O -2.11 0.07 -1.06 0.00", "O -2.59 -2.50 -1.30 0.00", "O -2.54 0.16 1.59 0.00", "O 2.77 -0.08 1.81 0.01"]}, "spin_on_all_atoms_by_element": {"HSE06": {"Al": -0.01, "O": 1.03, "Sc": -0.01, "Zr": -0.01}, "DD-PBE0": {"Al": -0.01, "O": 1.03, "Sc": -0.01, "Zr": -0.01}, "r²SCAN": {"Al": -0.01, "O": 1.03, "Sc": -0.01, "Zr": -0.02}, "PBEsol": {"Al": -0.01, "O": 1.04, "Sc": -0.01, "Zr": -0.02}}, "isotopes": {"²⁷Al": {"I": "5/2", "γ/2π_MHz/T": 11.103, "Q_barn": 0.1466, "natural_abundance_percent": 100.0, "tests_on_radicals": {"with s-like spin": {"all_electron_a_in_HSE06_MHz": 640, "VASP's_error_percent": {"HSE06": -1, "r²SCAN": -5, "PBEsol": 0}}, "with pure p spin": {"all_electron_a_in_HSE06_MHz": -118, "VASP's_error_percent": {"HSE06": 4, "r²SCAN": 11, "PBEsol": -4}}, "VASP's_error_in_b_in_HSE06_percent": 0}}, "⁴⁵Sc": {"I": "7/2", "γ/2π_MHz/T": 10.359, "Q_barn": -0.22, "natural_abundance_percent": 100.0, "tests_on_radicals": {"with pure d spin": {"all_electron_a_in_HSE06_MHz": -230, "VASP's_error_percent": {"HSE06": 3, "r²SCAN": -24, "PBEsol": 4}}, "with s-like spin": {"all_electron_a_in_HSE06_MHz": 1569, "VASP's_error_percent": {"HSE06": -4, "r²SCAN": 1, "PBEsol": -4}}, "VASP's_error_in_b_in_HSE06_percent": 13}}, "¹⁷O": {"I": "5/2", "γ/2π_MHz/T": -5.774, "Q_barn": -0.0256, "natural_abundance_percent": 0.038, "tests_on_radicals": {"with s-like spin": {"all_electron_a_in_HSE06_MHz": -275, "VASP's_error_percent": {"HSE06": 3, "r²SCAN": 15, "PBEsol": 6}}, "with pure p spin": {"all_electron_a_in_HSE06_MHz": -58.8, "VASP's_error_percent": {"HSE06": 5, "r²SCAN": 69, "PBEsol": 19}}, "VASP's_error_in_b_in_HSE06_percent": 2}}, "⁹¹Zr": {"I": "5/2", "γ/2π_MHz/T": -3.975, "Q_barn": -0.176, "natural_abundance_percent": 11.22, "tests_on_radicals": {"with pure d spin": {"all_electron_a_in_HSE06_MHz": 241, "VASP's_error_percent": {"HSE06": 16, "r²SCAN": 58}}, "with s-like spin": {"all_electron_a_in_HSE06_MHz": -255, "VASP's_error_percent": {"HSE06": -12, "r²SCAN": -9, "PBEsol": -10}}, "VASP's_error_in_b_in_HSE06_percent": 0}}}, "about_the_shells": "No symmetry was imposed on the runs. The approximate point group has those of the crystal's operations that keep the nearby atoms within 0.07 Å (0.2 Å in a flexible network, if its bonds match), and the main spins and their couplings within 15%, in HSE06 or on a mesh if one was run. Spins and tensors are averaged over it, since the supercell and its k-point often have less symmetry than the defect. Where they split like nuclei by more than that, the group found is too low. A shell is the nuclei of one element that lie about as far from the defect's middle and whose principal values match within about 5% of the largest, by symmetry or by chance. Its values are their mean, and its place, neighbours and axis are those of one of them. Only the defect's own atoms, those with the most spin and the most strongly coupled are given, and none that lies nearly as close to the defect's image in the next cell. The values are for one frozen structure, whose spin can be gathered on fewer atoms than ESR finds. A real centre that hops or tunnels between like distortions shows their average, and one on another of the host's sites may differ.", "approximate_point_group": "C1", "shells": [{"nucleus": "²⁷Al", "count": 1, "role": "the defect's own", "place_Å": "1.46 1.43 -0.36", "from_the_nearest_atom_with_the_most_spin_Å": 2.05, "neighbours": "6 O at 1.86 to 2.05 Å", "spin_on_each_atom": {"HSE06": -0.007, "DD-PBE0": -0.007, "r²SCAN": -0.008, "PBEsol": -0.007}, "spin_in_its_sphere_in_HSE06": {"s": -0.002, "p": -0.004, "d": -0.001}, "isotropic_a_MHz": {"HSE06": -18.7, "DD-PBE0": -18.6, "r²SCAN": -19.1, "PBEsol": -19.0}, "axial_b_MHz": {"HSE06": 0.91, "DD-PBE0": 0.9, "r²SCAN": 0.76, "PBEsol": 0.61}, "principal_values_in_HSE06_MHz": [-19.6, -19.6, -16.8], "axis_of_b_in_HSE06": "0.59 0.72 -0.37", "quadrupole_coupling_eQVzz/h_MHz": {"HSE06": 5.04, "DD-PBE0": 4.95, "r²SCAN": 4.52, "PBEsol": 4.12}, "η_in_HSE06": 0.7}, {"nucleus": "⁴⁵Sc", "count": 1, "role": "the defect's own", "place_Å": "-1.46 -1.43 0.36", "from_the_nearest_atom_with_the_most_spin_Å": 2.37, "neighbours": "7 O at 2.06 to 2.37 Å", "spin_on_each_atom": {"HSE06": -0.007, "DD-PBE0": -0.007, "r²SCAN": -0.009, "PBEsol": -0.008}, "spin_in_its_sphere_in_HSE06": {"s": -0.001, "p": -0.002, "d": -0.006}, "isotropic_a_MHz": {"HSE06": -9.36, "DD-PBE0": -9.0, "r²SCAN": -11.3, "PBEsol": -7.63}, "core's_part_of_a_in_HSE06_MHz": 0.91, "axial_b_MHz": {"HSE06": 0.32, "DD-PBE0": 0.33, "r²SCAN": 0.29, "PBEsol": 0.32}, "principal_values_in_HSE06_MHz": [-9.77, -9.59, -8.73], "axis_of_b_in_HSE06": "0.68 0.43 0.59", "quadrupole_coupling_eQVzz/h_MHz": {"HSE06": -18.1, "DD-PBE0": -17.9, "r²SCAN": -17.4, "PBEsol": -15.1}, "η_in_HSE06": 0.82}, {"nucleus": "¹⁷O", "count": 1, "role": "the one with the most spin in HSE06", "place_Å": "0.45 -0.06 0.61", "neighbours": "1 Al at 2.05 Å, 1 Zr at 2.31 Å and 1 Sc at 2.37 Å", "spin_on_each_atom": {"HSE06": 0.905, "DD-PBE0": 0.888, "r²SCAN": 0.839, "PBEsol": 0.688}, "spin_in_its_sphere_in_HSE06": {"s": 0.013, "p": 0.709}, "isotropic_a_MHz": {"HSE06": -48.8, "DD-PBE0": -45.4, "r²SCAN": -98.8, "PBEsol": -26.1}, "core's_part_of_a_in_HSE06_MHz": 112, "axial_b_MHz": {"HSE06": -131, "DD-PBE0": -129, "r²SCAN": -123, "PBEsol": -98.6}, "principal_values_in_HSE06_MHz": [-310, 82.4, 81.5], "axis_of_b_in_HSE06": "-0.57 0.67 0.47", "quadrupole_coupling_eQVzz/h_MHz": {"HSE06": -15.1, "DD-PBE0": -14.8, "r²SCAN": -13.9, "PBEsol": -10.5}, "η_in_HSE06": 0.27}, {"nucleus": "¹⁷O", "count": 1, "place_Å": "-0.13 0.51 3.26", "from_the_nearest_atom_with_the_most_spin_Å": 2.77, "neighbours": "3 Zr at 2.05 to 2.19 Å", "spin_on_each_atom": {"HSE06": 0.033, "DD-PBE0": 0.036, "r²SCAN": 0.045, "PBEsol": 0.06}, "spin_in_its_sphere_in_HSE06": {"s": 0.001, "p": 0.03}, "isotropic_a_MHz": {"HSE06": -7.95, "DD-PBE0": -7.71, "r²SCAN": -10.3, "PBEsol": -6.13}, "core's_part_of_a_in_HSE06_MHz": 4.91, "axial_b_MHz": {"HSE06": -6.0, "DD-PBE0": -6.48, "r²SCAN": -7.8, "PBEsol": -9.54}, "principal_values_in_HSE06_MHz": [-20.0, -2.09, -1.8], "axis_of_b_in_HSE06": "-0.22 -0.13 0.97", "quadrupole_coupling_eQVzz/h_MHz": {"HSE06": 1.04, "DD-PBE0": 1.02, "r²SCAN": 0.95, "PBEsol": 0.92}, "η_in_HSE06": 0.87}, {"nucleus": "¹⁷O", "count": 1, "place_Å": "-0.17 2.32 -0.40", "from_the_nearest_atom_with_the_most_spin_Å": 2.66, "neighbours": "1 Al at 1.86 Å and 2 Zr at 2.04 to 2.16 Å", "spin_on_each_atom": {"HSE06": 0.029, "DD-PBE0": 0.033, "r²SCAN": 0.046, "PBEsol": 0.074}, "spin_in_its_sphere_in_HSE06": {"s": 0.001, "p": 0.026}, "isotropic_a_MHz": {"HSE06": -6.48, "DD-PBE0": -6.49, "r²SCAN": -9.32, "PBEsol": -6.3}, "core's_part_of_a_in_HSE06_MHz": 4.2, "axial_b_MHz": {"HSE06": -5.31, "DD-PBE0": -6.0, "r²SCAN": -7.91, "PBEsol": -11.7}, "principal_values_in_HSE06_MHz": [-17.1, -1.2, -1.13], "axis_of_b_in_HSE06": "0.04 0.82 -0.57", "quadrupole_coupling_eQVzz/h_MHz": {"HSE06": -1.03, "DD-PBE0": -0.97, "r²SCAN": -0.78, "PBEsol": -0.84}, "η_in_HSE06": 0.33}, {"nucleus": "⁹¹Zr", "count": 1, "place_Å": "1.10 -0.99 2.62", "from_the_nearest_atom_with_the_most_spin_Å": 2.31, "neighbours": "7 O at 2.05 to 2.31 Å", "spin_on_each_atom": {"HSE06": -0.011, "DD-PBE0": -0.011, "r²SCAN": -0.013, "PBEsol": -0.012}, "spin_in_its_sphere_in_HSE06": {"s": -0.002, "p": -0.001, "d": -0.008}, "isotropic_a_MHz": {"HSE06": 9.98, "DD-PBE0": 8.98, "r²SCAN": 9.27, "PBEsol": 8.18}, "axial_b_MHz": {"HSE06": 0.59, "DD-PBE0": 0.56, "r²SCAN": 0.61, "PBEsol": 0.43}, "principal_values_in_HSE06_MHz": [11.2, 9.61, 9.18], "axis_of_b_in_HSE06": "0.36 -0.57 0.74", "quadrupole_coupling_eQVzz/h_MHz": {"HSE06": -41.6, "DD-PBE0": -41.2, "r²SCAN": -39.8, "PBEsol": -37.8}, "η_in_HSE06": 0.64}, {"nucleus": "⁹¹Zr", "count": 1, "place_Å": "0.62 1.19 5.21", "from_the_nearest_atom_with_the_most_spin_Å": 4.76, "neighbours": "7 O at 2.05 to 2.30 Å", "spin_on_each_atom": {"HSE06": 0.001, "DD-PBE0": 0.001, "r²SCAN": 0.001, "PBEsol": 0.001}, "isotropic_a_MHz": {"HSE06": -0.26, "DD-PBE0": -0.2, "r²SCAN": -0.14, "PBEsol": 0.94}, "axial_b_MHz": {"HSE06": -0.46, "DD-PBE0": -0.49, "r²SCAN": -0.56, "PBEsol": -0.56}, "principal_values_in_HSE06_MHz": [-1.17, 0.23, 0.16], "axis_of_b_in_HSE06": "0.48 0.36 0.80", "quadrupole_coupling_eQVzz/h_MHz": {"HSE06": -28.3, "DD-PBE0": -28.3, "r²SCAN": -27.9, "PBEsol": -27.8}, "η_in_HSE06": 0.5}, {"nucleus": "⁹¹Zr", "count": 1, "place_Å": "3.28 1.57 2.94", "from_the_nearest_atom_with_the_most_spin_Å": 4.01, "neighbours": "7 O at 2.06 to 2.31 Å", "spin_on_each_atom": {"HSE06": 0.0, "DD-PBE0": 0.0, "r²SCAN": 0.0, "PBEsol": -0.001}, "isotropic_a_MHz": {"HSE06": -0.54, "DD-PBE0": -0.61, "r²SCAN": -0.55, "PBEsol": -0.24}, "axial_b_MHz": {"HSE06": -0.17, "DD-PBE0": -0.18, "r²SCAN": -0.19, "PBEsol": -0.23}, "principal_values_in_HSE06_MHz": [-0.88, -0.39, -0.34], "axis_of_b_in_HSE06": "0.46 0.67 0.58", "quadrupole_coupling_eQVzz/h_MHz": {"HSE06": -36.7, "DD-PBE0": -36.7, "r²SCAN": -36.3, "PBEsol": -36.4}, "η_in_HSE06": 0.68}], "agreement_between_methods": {"about": "Each is against HSE06. The overlap is 1 − Σ|s − s′|/Σ(|s| + |s′|) over all atoms, and is 1 where their spins are the same. The counts and the mean are over the shells above that have a principal value of 5 MHz or more in HSE06, and the mean is of the changes' sizes, in the principal value whose axis lies nearest to that of HSE06's largest. DD-PBE0 has nearly HSE06's share of exact exchange in this host, so their agreement is little test.", "DD-PBE0": {"overlap_of_the_atoms'_spins": 0.98, "shells_with_the_same_sign_of_a": "6 of 6", "same_strongest_shell": true, "mean_change_in_the_largest_principal_value_percent": 5}, "r²SCAN": {"overlap_of_the_atoms'_spins": 0.93, "shells_with_the_same_sign_of_a": "6 of 6", "same_strongest_shell": true, "mean_change_in_the_largest_principal_value_percent": 19}, "PBEsol": {"overlap_of_the_atoms'_spins": 0.79, "shells_with_the_same_sign_of_a": "6 of 6", "same_strongest_shell": true, "mean_change_in_the_largest_principal_value_percent": 27}}, "host_crystal": {"space_group": "P2_1/c", "primitive_cell_Å": ["5.1534 0.0000 -0.0098", "0.0000 5.2249 0.0000", "-0.8617 0.0000 5.2606"], "supercell_matrix": [[-1, -2, -1], [1, -2, 1], [-2, 1, 1]], "nearest_image_Å": 12.5}, "run_times": ["a rough start in PBEsol or PBEsol+U, an HSE06 relaxation, and the couplings in HSE06 and then in the three other methods, in VASP (144 atoms): 13,167 s on 16 vCPUs (Intel Xeon)."]}